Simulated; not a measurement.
{"formula": "Li4PaSe4", "space_group": "C2/m", "property": "band gap", "method": {"name": "HSE06, without phonons or spin–orbit coupling", "program": "dft", "known_error": "We have no test on such magnets, and in our tests on four magnetic dioxides of actinides HSE06 missed the measured gap by 0.3 eV on average."}, "notes": ["Whether the gap is direct is judged in the zone of the magnetic cell, which is twice as large as the crystal's primitive cell and folds its bands.", "Spin–orbit coupling, which is left out, splits a partly filled f shell, and may change this gap markedly.", "The remaining notes are on the crystal's structure and ground state.", "Few compounds of Pa have been made, so a missing competing phase is likelier than usual.", "A partly filled 5f shell has several states in r²SCAN, and a calculation can end in one that is up to 0.1 eV per atom above the lowest, with another gap and another ranking of the magnetic orders. An order of the 5f electrons can distort a crystal far more here than it really does: in our tests it strained a cubic one by 3.5%.", "r²SCAN puts the filled 5f levels of protactinium too high and the empty ones too low, so the real gap may be much wider than r²SCAN's.", "r²SCAN can choose the wrong magnetic order, or give one to a crystal that really has none."], "caution": "The crystal's structure or ground state is in some doubt; see the notes after the results.", "values": {"band_gap_eV": 2.57, "gap_type": "indirect, but nearly direct", "least_direct_gap_eV": 2.59, "band_gap_with_spin_orbit_eV": null}, "structure": {"cell": {"a": 19.572, "b": 4.225, "c": 6.893, "beta": 125.46}, "sites": [["Li", "4i", 0.0925, -0.5, 0.5427], ["Li", "4i", 0.3112, 0, 0.6908], ["Pa", "2a", 0, 0, 0], ["Se", "4i", 0.1523, 0, 0.4665], ["Se", "4i", 0.4364, 0, 0.1382]], "relaxed_in": "r²SCAN", "starting_structure": "a calculated one from the Alexandria database"}, "ground_state": {"method": "r²SCAN", "program": "dft", "energy_above_hull_meV_per_atom": 8, "band_gap_eV": 0.89, "band_gap_with_spin_orbit_eV": 0.75, "magnetic_order": "antiferromagnetic"}, "notes_on_the_results": {"notes": ["HSE06 with spin–orbit coupling isn't set up here for magnets. The change that the coupling makes in r²SCAN would leave a gap of 2.43 eV, but what it does to this partly filled shell there needn't hold in HSE06.", "The remaining notes are on the crystal's structure and ground state.", "The crystal's relaxation moved far from the starting structure.", "The ground state's moments on protactinium are the spins alone, without the orbital moments that spin–orbit coupling brings. The real moments on protactinium, and their order, may be quite different, or they may vanish."]}, "run_times": {"this_property": ["HSE06 single point with band energies, 2 runs (18 atoms, 18 k-points, bands at 8 k-points, spin-polarised): 5.7 to 6.7 min each on 16 vCPUs (AMD EPYC).", "PBEsol+U single point, 2 runs (18 atoms, 8 k-points, spin-polarised): 18 to 82 s each on 4 vCPUs (Intel Xeon).", "PBEsol+U single point (18 atoms, 8 k-points, spin-polarised): 1.7 min on 16 vCPUs (Intel Xeon).", "PBEsol+U search for the lowest filling of the orbitals (18 atoms, 8 k-points, spin-polarised, light settings): 4.4 min on 4 vCPUs (Intel Xeon).", "Together these used 4.1 vCPU-hours."]}}